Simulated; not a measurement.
{"formula": "LiPO2F2", "space_group": "C2/c", "property": "effective masses", "method": {"name": "r²SCAN without spin–orbit coupling or phonons, as the bare bands' conductivity masses, averaged over each edge's carriers at 300 K", "program": "The DFT code and BoltzTraP2 26.3.1", "known_error": "We have no test on bands as narrow as its holes', whose masses depend strongly on the functional, and whose real carriers often hop as small polarons, while in our tests the electrons' masses of 12 semiconductors were 8% off HSE06's."}, "notes": ["A carrier's mass is the harmonic mean over directions.", "The distance to the next band is the least at one k-point, among the states within 0.1 eV of the edge.", "A density-of-states mass gives the effective density of states at 300 K, and can lie under the conductivity mass where a band isn't parabolic.", "Values are capped at 50 mₑ. A heavier mass is only rough, and the interpolation's noise can make it far too light.", "Coordinates of k are in the reciprocal axes of the conventional cell.", "The remaining notes are on the crystal's structure and ground state.", "The gap in r²SCAN is typically 20 to 30% too narrow, by our tests."], "structure": {"cell": {"a": 9.255, "b": 19.455, "c": 8.141, "beta": 106.77}, "sites": [["Li", "8f", 0.068, 0.0625, 0.02], ["Li", "8f", 0.1849, 0.1876, -0.0111], ["P", "4e", 0, 0.1878, 0.25], ["P", "4e", 0, 0.6889, 0.25], ["P", "8f", 0.2431, 0.0632, 0.7524], ["O", "8f", 0.0609, 0.1499, 0.1264], ["O", "8f", 0.1272, 0.0265, 0.6161], ["O", "8f", 0.1229, 0.2733, 0.8747], ["O", "8f", 0.1956, 0.0999, 0.888], ["F", "8f", 0.0716, 0.3625, 0.6513], ["F", "8f", 0.121, 0.2392, 0.35], ["F", "8f", 0.1284, 0.4873, 0.163], ["F", "8f", 0.171, 0.3863, 0.332]], "relaxed_in": "r²SCAN", "starting_structure": "a calculated one from the Materials Cloud three-dimensional crystals database, as copied in the data set Massive Atomic Diversity"}, "values": {"electron_mass_mₑ": 0.67, "electron_masses_by_direction_mₑ": {"at 3° from the normal to the ab plane": 0.66, "along b": 0.67, "at 3° from a": 0.68}, "electron_density_of_states_mass_mₑ": 0.66, "effective_density_of_conduction_states_at_300_K_per_cm3": 1.4e+19, "conduction_bottom_at": "Γ", "distance_to_the_next_conduction_band_eV": 1.26, "hole_mass_mₑ": 29, "hole_masses_by_direction_mₑ": {"at 11° from [101]": 13, "at 3° from [10−1]": "over 50", "along b": "over 50"}, "hole_density_of_states_mass_mₑ": 17, "effective_density_of_valence_states_at_300_K_per_cm3": 1.7e+21, "valence_top_at": "near k = (0.22, 0.08, 0.2)", "distance_to_the_next_valence_band_eV": 0.0}, "ground_state": {"method": "r²SCAN", "program": "dft", "energy_above_hull_meV_per_atom": 0, "magnetic_order": "none"}, "notes_on_the_results": {"notes": ["Holes, whose edge lies at a point near k = (0.22, 0.08, 0.2): 12.6 mₑ at 11° from [101], 82 at 3° from [10−1] and 93 along b, with a harmonic mean of 29.3. Their density-of-states mass, with all bands and valleys, is 16.8 mₑ. At the edge's own wavevector, the next band lies 0.05 eV lower. Among the states within 0.1 eV of the edge, that vertical distance falls to zero."]}, "run_times": {"this_property": ["r²SCAN single point with band energies, 6 runs (48 atoms, 20 k-points): from 9 s (bands at 1 k-point) to 73 s (bands at 320 k-points) on 16 vCPUs (AMD EPYC), summing to 4.6 min.", "BoltzTraP2, band interpolation and Boltzmann transport (48 atoms, 12 bands, 253 irreducible k-points): 5 s on 4 vCPUs (AMD EPYC).", "Together these used 73 vCPU-minutes."]}}